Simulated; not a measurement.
{"formula": "CsAgF2", "space_group": "Cmcm", "property": "effective masses", "method": {"name": "r²SCAN without spin–orbit coupling or phonons, as the bare bands' conductivity masses, averaged over each edge's carriers at 300 K", "program": "The DFT code and BoltzTraP2 26.3.1"}, "notes": ["A carrier's mass is the harmonic mean over directions.", "The distance to the next band is the least at one k-point, among the states within 0.1 eV of the edge.", "Spin–orbit coupling splits a degenerate valence top, and can make the holes' density-of-states mass lighter.", "Values are capped at 50 mₑ. A heavier mass is only rough, and the interpolation's noise can make it far too light.", "Coordinates of k are in the reciprocal axes of the conventional cell.", "The remaining notes are on the crystal's structure and ground state.", "r²SCAN puts Cu's and Ag's filled d levels too high, so such a compound's gap is typically 1 to 2 eV too narrow, and can close."], "caution": "Some of these results are doubtful; see the notes after them.", "structure": {"cell": {"a": 3.774, "b": 17.531, "c": 4.856}, "sites": [["Cs", "4c", 0, 0.0815, 0.25], ["Ag", "4c", 0, 0.3009, 0.25], ["F", "4c", 0, 0.4307, 0.25], ["F", "4c", 0, 0.7152, 0.25]], "relaxed_in": "r²SCAN", "starting_structure": "a calculated one from the Open Quantum Materials Database"}, "values": {"electron_mass_mₑ": 0.58, "electron_masses_by_direction_mₑ": {"along c": 0.56, "along b": 0.57, "along a": 0.61}, "electron_density_of_states_mass_mₑ": 0.57, "effective_density_of_conduction_states_at_300_K_per_cm3": 1.1e+19, "conduction_bottom_at": "Γ", "distance_to_the_next_conduction_band_eV": 2.4, "hole_mass_mₑ": 2.7, "hole_masses_by_direction_mₑ": {"along c": 1.0, "along a": 6.8, "along b": "over 50"}, "hole_density_of_states_mass_mₑ": 8.6, "effective_density_of_valence_states_at_300_K_per_cm3": 6.4e+20, "valence_top_at": "zone-boundary point k = (0.5, 0.5, 0.5)", "distance_to_the_next_valence_band_eV": 0.0}, "ground_state": {"method": "r²SCAN", "program": "dft", "energy_above_hull_meV_per_atom": 45, "magnetic_order": "none"}, "notes_on_the_results": {"notes": ["Holes, whose edge lies at the zone-boundary point k = (0.5, 0.5, 0.5): 1.03 mₑ along c, 6.84 along a and 110 along b, with a harmonic mean of 2.66. Their density-of-states mass, with all bands and valleys, is 8.63 mₑ. Two bands meet at the edge, to within 5 meV.", "The gap of these bands, 1.85 eV, is well under HSE06's with spin–orbit coupling, 3.17, so their edges may be other states than the real ones, or have other shapes."], "on_the_method": {"known_error": "These bands' gap is far from HSE06's, which our tests don't cover, and a light band's mass can then be off by a factor of two or more."}}, "run_times": {"this_property": ["r²SCAN single point with band energies, 2 runs (8 atoms, 60 k-points): 11 s (bands at 1 k-point) and 16 s (bands at 68 k-points) on 4 vCPUs (Intel Xeon).", "r²SCAN single point with band energies, 4 runs (8 atoms, 60 k-points): from 7 s (bands at 253 k-points) to 13 s (bands at 320 k-points) on 16 vCPUs (Intel Xeon), summing to 45 s.", "BoltzTraP2, band interpolation and Boltzmann transport (8 atoms, 3 bands, 549 irreducible k-points): 4 s on 4 vCPUs (AMD EPYC).", "Together these used 14 vCPU-minutes."]}}